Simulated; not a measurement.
{"formula": "Tl3US4", "space_group": "Cmmm", "property": "Bader charges", "method": {"name": "r²SCAN+rVV10, with Bader's analysis of the density", "program": "our DFT code", "known_error": "In our tests on over 100 crystals, our DFT code's and VASP's mean charges of an element differed by 0.01 e in the median, and by about 0.3 e at most, in perchlorates, where our DFT code's match a calculation with all the electrons."}, "notes": ["Sites are numbered by element in the order of the structure's list, and are given only where an element's atoms differ by 0.05 e or more.", "A Bader charge is not an oxidation state: in a salt it's usually smaller, and in an alloy it also counts how the atoms share the space.", "Our own script averages the atoms' charges, and gives any maximum of the density on a bond between two like atoms of a non-metal or metalloid to those atoms.", "The values leave out spin–orbit coupling.", "The remaining notes are on the crystal's structure and ground state.", "A partly filled 5f shell has several states in r²SCAN, and a calculation can end in one that is up to 0.1 eV per atom above the lowest, with another gap and another ranking of the magnetic orders.", "The ground state's moments on uranium are the spins alone, without the orbital moments that spin–orbit coupling brings. The real moments on uranium, and their order, may be quite different, or they may vanish.", "r²SCAN puts the filled 5f levels of uranium too high and the empty ones too low, so the real gap may be much wider than r²SCAN's.", "The ground state's two gaps alone don't show whether spin–orbit coupling has inverted the bands.", "With spin–orbit coupling a gap in r²SCAN+rVV10 is usually too narrow, unless the bands are inverted, so it needn't be nearer the real one than the gap without.", "r²SCAN+rVV10 can choose the wrong magnetic order, or give one to a crystal that really has none."], "caution": "The crystal's structure or ground state is in some doubt; see the notes after the results.", "structure": {"cell": {"a": 8.865, "b": 12.27, "c": 4.092}, "sites": [["Tl", "2a", 0, 0, 0], ["Tl", "4f", 0.25, 0.25, 0.5], ["U", "2b", 0.5, 0, 0], ["S", "4h", 0.2973, 0, 0.5], ["S", "4i", 0, 0.2943, 0]], "relaxed_in": "r²SCAN+rVV10", "starting_structure": "a calculated one from the Alexandria database"}, "values": {"mean_charges_e": {"Tl": 0.61, "U": 2.12, "S": -0.99}, "charges_of_unlike_sites_e": {"Tl1": 0.66, "Tl2": 0.58, "S1": -1.04, "S2": -0.93}, "mean_basin_volumes_Å3": {"Tl": 30.4, "U": 19.1, "S": 28.1}}, "ground_state": {"method": "r²SCAN+rVV10", "program": "our DFT code", "energy_above_hull_meV_per_atom": 32, "magnetic_order": "antiferromagnetic"}, "notes_on_the_results": {"notes": ["The remaining notes are on the crystal's structure and ground state.", "Another structure of this formula, one built by analogy with a form of Na₃US₄, in space group P2/c, lies 26 meV per atom below the crystal."]}, "run_times": {"this_property": ["Our DFT code, r²SCAN+rVV10 single point with Bader charges (16 atoms, 192 k-points, spin-polarised): 26 s on 16 vCPUs (AMD EPYC)."]}}